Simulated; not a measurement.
{"title": "Au dissolved in HfN", "series": ["Au in conducting nitrides, between the sites", "Au in conducting nitrides, on a metal's site", "Au in conducting nitrides, on a non-metal's site", "Guests in HfN, between the sites", "Guests in HfN, on the Hf site", "Guests in HfN, on the N site"], "method": "Plane-wave PAW DFT in our DFT code, in a neutral periodic cell of the ideal crystal, of fixed size, at 0 K, with no zero-point energy or spin–orbit coupling. The learned potential PET-OMat-S 1.0 proposed starting structures, and gives none of the values. r²SCAN relaxed them with quicker settings: a 2×2×2 k-mesh, a smearing of 0.2 eV, coarser grids, larger cores for a host's late metals, and plane waves that fade out around 390 eV. r²SCAN's energies are single points at those structures, on a 6×6×6 mesh (interpolated from a coarser one) with that cutoff at 510 eV and a search for lower electronic and magnetic states, and are extrapolated from a smearing of 0.1 eV to none. PBEsol, RPBE and optB86b-vdW gave single points on the coarse mesh, with spin only where r²SCAN has moments and with those structures stretched to each one's own lattice, and take r²SCAN's correction for the mesh.", "definitions": "A solution energy is that of putting one guest atom in the crystal, and is positive where that costs energy. The guest comes from face-centred cubic Au. A removed host atom goes to a reservoir at either of two limits. Each is where the host meets that pure element (hexagonal close-packed Hf; N₂ gas) or, if that comes first, where the other element's vacancies cost nothing. Each method has its own limits, which are named as in r²SCAN. These are outer bounds, which ignore antisites, the host's other compounds and any that the guest would form. A relaxation volume is by how much the defect would swell a free crystal, from the cell's pressure. The strain energy is roughly what that swelling would take off the solution energy, and hasn't been taken off. A route's highest saddle includes the making of any vacancy, and so is its activation energy in equilibrium, along its easiest direction. Routes and sites that aren't listed aren't compared, and may be lower.", "known_errors": "These solution energies haven't been checked against measurements. Interstitials' barriers in compounds haven't been checked against measurements. In compounds, activation energies were on average 51% off the measured ones, and 9 of 10 were too high. That misses our mark for the values. In tests, a final mesh 1.6 times as dense moved 9 solution energies by 0.03 eV on average (0.9% of their size, and 0.06 eV at most). Cells of twice the size moved 15 solution energies by 0.05 eV on average (1.4% of their size, and 0.19 eV at most). VASP in our DFT code's place moved 9 solution energies by 0.01 eV on average (0.3% of their size, and 0.03 eV at most).", "host": {"name": "HfN", "structure": "rock salt", "space_group": "Fm-3m (225)", "r²SCAN lattice constants, Å": [4.526, 4.526, 4.526], "r²SCAN bulk modulus, GPa": 282, "supercell": "128 sites, at least 12.8 Å from their images", "formation energy, eV per atom": {"r²SCAN": -1.88, "PBEsol": -1.88, "RPBE": -1.46, "optB86b-vdW": -1.88}, "r²SCAN mean Bader charges, e": {"Hf": 2.02, "N": -2.02}, "r²SCAN chemical potentials, in eV from the pure elements'": {"Hf-rich (where N vacancies cost nothing)": {"Hf": -0.43, "N": -3.33}, "N-rich (where Hf vacancies cost nothing)": {"Hf": -1.31, "N": -2.44}}}, "sites": {"on the Hf site": {"solution energy, eV": {"against pure Hf": {"r²SCAN": 5.85, "PBEsol": 6.22, "RPBE": 5.49, "optB86b-vdW": 6.0}, "Hf-rich (where N vacancies cost nothing)": {"r²SCAN": 5.42, "PBEsol": 5.87, "RPBE": 5.12, "optB86b-vdW": 5.68}, "N-rich (where Hf vacancies cost nothing)": {"r²SCAN": 4.54, "PBEsol": 3.98, "RPBE": 4.36, "optB86b-vdW": 4.03}}, "agreement": "r²SCAN, PBEsol, RPBE and optB86b-vdW put its value against pure Hf from 5.49 to 6.22 eV, a spread of 12% of r²SCAN's value.", "in r²SCAN": {"guest's nearest atoms' distances, Å": {"N": [2.25, 2.26, 2.45, 2.45, 2.63, 2.63], "Hf": [2.88]}, "guest's Bader charge, e": 0.16, "guest's Bader volume, Å³": 16.5, "guest's moment, μB": 0.0, "relaxation volume, Å³": 5.2, "those distances in the perfect crystal, Å": {"N": [2.26, 2.26, 2.26, 2.26, 2.26, 2.26]}, "guest's distance from the site, Å": 0.33, "largest move of a host atom, Å": 0.21, "strain energy of the fixed cell, eV": 0.02, "atoms around the guest (x y z from it, Å)": "N 2.23 0.27 0.01; N -0.28 -2.24 0.00; N -0.27 0.25 -2.42; N -0.26 0.25 2.42; N -0.25 2.61 0.00; N -2.62 0.24 0.00; Hf 2.03 -2.04 0.00; Hf 2.01 0.23 -2.26; Hf 2.01 0.23 2.26; Hf -0.24 -2.02 2.26; Hf -0.24 -2.02 -2.26; Hf 2.00 2.49 0.00; Hf -2.50 -2.01 0.00; Hf -0.24 2.47 -2.23; Hf -0.24 2.48 2.24; Hf -2.48 0.23 2.24; Hf -2.49 0.23 -2.24; Hf -2.48 2.47 0.00"}}, "on the N site": {"solution energy, eV": {"against pure N": {"r²SCAN": 8.01, "PBEsol": 7.94, "RPBE": 7.02, "optB86b-vdW": 7.88}, "Hf-rich (where N vacancies cost nothing)": {"r²SCAN": 4.68, "PBEsol": 4.54, "RPBE": 4.47, "optB86b-vdW": 4.44}, "N-rich (where Hf vacancies cost nothing)": {"r²SCAN": 5.57, "PBEsol": 6.43, "RPBE": 5.24, "optB86b-vdW": 6.1}}, "agreement": "r²SCAN, PBEsol, RPBE and optB86b-vdW put its value against pure N from 7.02 to 8.01 eV, a spread of 12% of r²SCAN's value.", "in r²SCAN": {"guest's nearest atoms' distances, Å": {"Hf": [2.5, 2.5, 2.5, 2.5, 2.5, 2.5], "N": [3.25, 3.25, 3.25, 3.25, 3.25, 3.25, 3.25, 3.25, 3.25, 3.25, 3.25, 3.25]}, "guest's Bader charge, e": -1.76, "guest's Bader volume, Å³": 21.0, "guest's moment, μB": 0.0, "relaxation volume, Å³": 18.8, "those distances in the perfect crystal, Å": {"Hf": [2.26, 2.26, 2.26, 2.26, 2.26, 2.26]}, "guest's distance from the site, Å": 0.0, "largest move of a host atom, Å": 0.24, "strain energy of the fixed cell, eV": 0.21, "atoms around the guest (x y z from it, Å)": "Hf 2.50 0.00 0.00; Hf 0.00 -2.50 0.00; Hf 0.00 0.00 2.50; Hf 0.00 2.50 0.00; Hf -2.50 0.00 0.00; Hf 0.00 -0.01 -2.50; N 2.29 2.29 0.00; N 2.30 0.00 2.29; N 0.00 2.30 2.29; N -2.30 0.00 -2.29; N -2.30 -2.30 0.00; N 0.00 -2.30 -2.29; N -2.30 2.30 0.00; N 2.30 0.00 -2.30; N -2.30 0.00 2.30; N 0.00 2.30 -2.30; N 2.30 -2.30 0.00; N 0.00 -2.30 2.30"}}, "added, as an interstitial": {"solution energy, eV": {"r²SCAN": 10.38, "PBEsol": 10.57, "RPBE": 9.82, "optB86b-vdW": 10.35}, "agreement": "r²SCAN, PBEsol, RPBE and optB86b-vdW put it from 9.82 to 10.57 eV, a spread of 7% of r²SCAN's value.", "in r²SCAN": {"form": "The guest is on a site of N, 0.15 Å from its centre. An atom of N (2.1 Å from the guest) lies off the sites, 2.0 Å from an atom of Hf.", "guest's nearest atoms' distances, Å": {"N": [2.05], "Hf": [2.45, 2.45, 2.45, 2.58, 2.58, 2.58]}, "guest's Bader charge, e": -1.34, "guest's Bader volume, Å³": 19.3, "guest's moment, μB": 0.0, "relaxation volume, Å³": 29.8, "atoms around the guest (x y z from it, Å)": "N 1.19 1.19 -1.18; Hf -2.45 0.08 -0.08; Hf 0.08 -2.45 -0.08; Hf 0.08 0.08 2.45; Hf 0.10 0.09 -2.57; Hf 2.57 0.10 -0.09; Hf 0.10 2.57 -0.09; N -2.22 -2.22 -0.08; N 0.08 -2.23 2.22; N -2.23 0.08 2.22; N -2.19 0.09 -2.39; N 0.09 -2.19 -2.39; N 0.09 2.39 2.19; N 2.39 0.09 2.19; N -2.19 2.39 -0.09; N 2.39 -2.19 -0.09", "strain energy of the fixed cell, eV": 0.53}}}, "compared": {"Hf-rich (where N vacancies cost nothing)": {"lowest of these sites": {"r²SCAN": "N site", "PBEsol": "N site", "RPBE": "N site", "optB86b-vdW": "N site"}, "each route's highest saddle over the guest on its lowest site, or in a pair with a vacancy where that lies lower, eV": {"as an interstitial": {"r²SCAN": 8.74, "PBEsol": 8.75, "RPBE": 8.17, "optB86b-vdW": 8.74}, "by Hf vacancies": {"r²SCAN": 5.01, "PBEsol": 6.6, "RPBE": 4.49, "optB86b-vdW": 6.25}, "by N vacancies": {"r²SCAN": 3.46, "PBEsol": 3.5, "RPBE": 3.24, "optB86b-vdW": 3.43}}, "such a pair's depth under the lowest site, with its vacancy paid for and with no clusters, eV": {"on N sites": {"r²SCAN": 0.18, "PBEsol": 0.14, "RPBE": 0.15, "optB86b-vdW": 0.16}}, "lowest of these routes": {"r²SCAN": "by N vacancies", "PBEsol": "by N vacancies", "RPBE": "by N vacancies", "optB86b-vdW": "by N vacancies"}}, "N-rich (where Hf vacancies cost nothing)": {"lowest of these sites": {"r²SCAN": "Hf site", "PBEsol": "Hf site", "RPBE": "Hf site", "optB86b-vdW": "Hf site"}, "each route's highest saddle over the guest on its lowest site, or in a pair with a vacancy where that lies lower, eV": {"as an interstitial": {"r²SCAN": 9.74, "PBEsol": 10.09, "RPBE": 9.13, "optB86b-vdW": 9.89}, "by Hf vacancies": {"r²SCAN": 4.24, "PBEsol": 4.15, "RPBE": 3.92, "optB86b-vdW": 4.09}, "by N vacancies": {"r²SCAN": 6.23, "PBEsol": 8.64, "RPBE": 5.74, "optB86b-vdW": 7.89}}, "such a pair's depth under the lowest site, with its vacancy paid for and with no clusters, eV": {"on Hf sites": {"r²SCAN": 1.03, "PBEsol": 0.92, "RPBE": 1.0, "optB86b-vdW": 0.9}}, "lowest of these routes": {"r²SCAN": "by Hf vacancies", "PBEsol": "by Hf vacancies", "RPBE": "by Hf vacancies", "optB86b-vdW": "by Hf vacancies"}}}, "run_times": ["r²SCAN relaxation of the perfect supercell, in our DFT code (128 atoms): 129 s on 16 vCPUs (AMD EPYC).", "r²SCAN single points at the full cutoff, on the fine mesh with a search for lower electronic states, and on the coarse mesh, in our DFT code, 6 runs (128 to 129 atoms): 49 to 63 s each on one H100.", "single points in PBEsol, RPBE, optB86b-vdW, in our DFT code, 4 runs (128 to 129 atoms): 206 to 4,371 s each on 8 vCPUs (AMD EPYC, Intel Xeon).", "relaxations of a reference crystal or molecule in each functional, in our DFT code, 8 runs (1 to 2 atoms): 8 to 22 s each on 8 vCPUs (AMD EPYC, Intel Xeon).", "a search for single sites' forms with the learned potential PET-OMat-S 1.0, which only proposes structures, 2 runs (128 atoms): 59 to 66 s each on 4 vCPUs (Intel Xeon).", "r²SCAN relaxations of one site, in our DFT code, 2 runs (128 atoms): 157 to 236 s each on 8 vCPUs (AMD EPYC, Intel Xeon).", "r²SCAN single points at the full cutoff, on the fine mesh with a search for lower electronic states, and on the coarse mesh, in our DFT code (128 atoms): 940 s on 32 vCPUs (Intel Xeon).", "a search for forms and paths with the learned potential PET-OMat-S 1.0, which only proposes structures (129 atoms): 1,613 s on 8 vCPUs (Intel Xeon).", "a stretch of the search for the lowest path, which is many r²SCAN relaxations and elastic bands, in our DFT code, 4 runs (129 atoms): 2,172 to 3,519 s each on 16 vCPUs (AMD EPYC, Intel Xeon)."]}